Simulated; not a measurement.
{"material": "RhIn on SiGe(110)", "family": "metallic compounds on silicon and germanium", "design": {"semiconductor": "SiGe", "face": "(110)", "contact": "RhIn"}, "name": "RhIn on SiGe(110)", "semiconductor": "SiGe", "semiconductor_face": "(110)", "contact": "RhIn", "contact_structure": "relaxed from COD 1539275", "contact_space_group": "Pm-3m", "spin": "none, so any magnetic order is left out", "terminating_element": null, "segregated_element": null, "method": "Periodic cells of alternating semiconductor and contact, each with two interfaces and its own orientation of the contact, which takes the strain. The learned potential PET-MAD chose each cell's endings and arrangement. Our DFT code then relaxed all but the semiconductor's middle in r²SCAN (PAW, 480 eV). A barrier joins r²SCAN's Fermi level to the bulk's HSE06 band edges through the electrostatic potential in that middle, with spin–orbit coupling in the valence edge. It and the interface energy are means of the cell's two interfaces. The interface energy is against the bulk semiconductor and the strained contact, whose strain energy is the learned potential's, at the chemical potentials given, which are in the middle of any range that is left free, and against the pure element for any added atoms. That with no reservoir has each cell at the potentials that favour it least, of those that the two crystals allow. A relaxation has settled once its forces are under 0.12 eV/Å and the next step promises under 0.03 eV, or once they are under 0.35 eV/Å and two steps have gained under 0.03 eV.", "check_against_measurements": {"summary": "This method failed its comparison with measurements on such contacts. Against published barriers of 12 compound contacts on Si and Ge, half of them sputtered nitrides and most with one reading, it was 0.30 eV off (root mean square). The difference between two contacts was 0.36 eV off, which is worse than the 0.26 eV of predicting none, and had the right sign in only 7 of 18 pairs that differ by 0.2 eV or more. Three of the nitrides, including the worst miss, had an amorphous layer at the interface, which the calculation lacks, but it fails without them too. SiGe and interface energies are unchecked. So these values are this method's, and aren't known to be a real contact's.", "properties": {}}, "notes": ["every interface is clean and at 0 K; the search lets the outer 3 to 4 Å of each crystal mix, which for a reactive metal can take up most or all of the contact, as that may be only 11 Å thick", "the search is short and can miss the lowest arrangement, and the barriers have no image lowering or band bending", "the k-mesh is shifted to leave out the zone's centre, so states at a band's very edge aren't sampled; a negative barrier means that the Fermi level lies in the band, and its size is rough", "VASP supplied the band edges' small steps from the k-mesh to the true extrema, and the spin–orbit shift", "SiGe is an ordered crystal, which stands for the alloy with equal parts"], "caution": "Some of these results are doubtful; see the notes after them.", "electron_barrier_eV": 0.77, "hole_barrier_eV": 0.26, "hse06_band_gap_eV": 1.03, "interface_energy_J_per_m2": 0.18, "interface_energy_with_no_reservoir_J_per_m2": 0.6, "values_are": "means over the cells", "cells_without_a_result": 0, "barrier_standard_error_eV": 0.07, "barrier_standard_error_is": "from the 0.14 eV by which such a contact's cells usually scatter", "chemical_potentials_against_the_elements_eV": {"Si": 0.01, "Ge": 0.01, "Rh": -0.52, "In": -0.52}, "cells": [{"contact_face": "(100)", "contact_strains_percent": [-0.1, -5.8], "area_angstrom2": 87.0, "formula": "Ge52In38Rh46Si52", "electron_barrier_eV": 0.77, "hole_barrier_eV": 0.27, "interface_energy_J_per_m2": -0.03, "k_mesh": [4, 4, 1], "largest_force_eV_per_angstrom": 0.101, "relaxation_settled": true, "thickest_mixed_layer_angstrom": 1.5, "contact_atoms": 84, "contact_atoms_over_3.6_angstrom_from_the_semiconductors": 47, "structure_from_the_learned_potential": {"lattice_angstrom": [[7.841, 5.545, 0.0], [-7.841, 5.545, 0.0], [2.072, -2.337, 40.739]], "species": ["In", "In", "In", "In", "In", "In", "In", "In", "In", "Rh", "Rh", "Rh", "Rh", "Rh", "Rh", "Rh", "Rh", "Rh", "Si", "Si", "Si", "Ge", "Si", "Ge", "Ge", "Ge", "In", "Rh", "Ge", "Ge", "Ge", "Si", "Si", "Si", "Si", "Ge", "Si", "Si", "Ge", "Ge", "Si", "Ge", "Ge", "Si", "Si", "Si", "Si", "Si", "Ge", "Ge", "Ge", "Ge", "Si", "Si", "Si", "Si", "Ge", "Ge", "Ge", "Ge", "Si", "Si", "Si", "Si", "Ge", "Ge", "Ge", "Ge", "Si", "Si", "Si", "Si", "Ge", "Ge", "Ge", "Ge", "Si", "Si", "Si", "Si", "Ge", "Ge", "Ge", "Ge", "Si", "Si", "Si", "Si", "Ge", "Ge", "Ge", "Ge", "Si", "Si", "Si", "Si", "Ge", "Ge", "Ge", "Ge", "Ge", "Si", "Ge", "Si", "Si", "Ge", "Ge", "Si", "Ge", "Si", "Si", "Si", "Ge", "Ge", "Ge", "Si", "In", "Ge", "Ge", "Ge", "Si", "Ge", "Si", "Si", "Si", "Rh", "Rh", "Rh", "Rh", "Rh", "Rh", "Rh", "Rh", "Rh", "In", "In", "In", "In", "In", "In", "In", "In", "In", "Rh", "Rh", "Rh", "Rh", "Rh", "Rh", "Rh", "Rh", "Rh", "In", "In", "In", "In", "In", "In", "In", "In", "In", "Rh", "Rh", "Rh", "Rh", "Rh", "Rh", "Rh", "Rh", "Rh", "In", "In", "In", "In", "In", "In", "In", "In", "In", "Rh", "Rh", "Rh", "Rh", "Rh", "Rh", "Rh", "Rh", "Rh"], "cartesian_positions_angstrom": [[-2.111, 7.122, -15.473], [4.816, 5.972, -15.448], [-6.47, 6.548, -15.424], [-0.299, 9.612, -15.429], [3.078, 3.485, -15.417], [0.442, 5.346, -15.38], [2.195, 7.794, -15.383], [-3.908, 4.688, -15.352], [-1.276, 2.87, -15.283], [-2.445, 9.272, -13.859], [-0.702, 0.602, -13.585], [-4.315, 6.878, -13.546], [0.966, 3.154, -13.446], [2.39, 5.742, -13.447], [-1.881, 5.198, -13.409], [4.134, 7.986, -13.356], [0.016, 7.564, -13.33], [-6.039, 4.441, -13.265], [4.77, 5.773, -12.64], [-2.191, 7.363, -12.39], [1.413, 1.119, -12.352], [3.12, 3.556, -12.36], [2.11, 7.777, -12.178], [0.263, 5.23, -12.191], [-3.881, 4.671, -12.08], [-0.345, 9.768, -12.007], [-1.38, 2.735, -11.919], [5.095, 3.99, -11.14], [-6.009, 6.687, -9.918], [-2.065, 7.023, -9.881], [2.079, 7.005, -9.861], [0.031, 5.747, -9.849], [-3.931, 5.498, -9.811], [-0.164, 10.878, -9.756], [4.069, 5.602, -9.754], [-1.86, 1.49, -9.631], [1.936, 2.75, -8.023], [-2.018, 8.287, -7.839], [0.046, 4.24, -7.924], [3.902, 4.165, -7.843], [2.002, 8.315, -7.86], [-3.896, 4.163, -7.823], [-0.026, 9.596, -7.783], [-1.896, 2.86, -7.74], [-3.944, 5.564, -5.877], [0.008, -0.01, -5.889], [0.027, 5.552, -5.896], [3.914, 5.536, -5.872], [1.981, 6.94, -5.885], [-1.963, 6.906, -5.876], [5.893, 6.924, -5.859], [-5.897, 6.972, -5.952], [-1.96, 8.317, -3.921], [1.96, 2.772, -3.921], [1.96, 8.317, -3.921], [-1.96, 2.772, -3.921], [-3.921, 4.158, -3.921], [0.0, 9.703, -3.921], [0.0, 4.158, -3.921], [3.921, 4.158, -3.921], [0.0, 0.0, -1.96], [3.921, 5.545, -1.96], [-3.921, 5.545, -1.96], [0.0, 5.545, -1.96], [-1.96, 6.931, -1.96], [-5.881, 6.931, -1.96], [1.96, 6.931, -1.96], [5.881, 6.931, -1.96], [1.96, 2.772, 0.0], [-1.96, 2.772, 0.0], [-1.96, 8.317, 0.0], [1.96, 8.317, 0.0], [0.0, 9.703, 0.0], [3.921, 4.158, 0.0], [-3.921, 4.158, 0.0], [0.0, 4.158, 0.0], [3.921, 5.545, 1.96], [0.0, 5.545, 1.96], [-7.841, 5.545, 1.96], [-3.921, 5.545, 1.96], [-5.881, 6.931, 1.96], [5.881, 6.931, 1.96], [-1.96, 6.931, 1.96], [1.96, 6.931, 1.96], [-1.96, 2.772, 3.921], [1.96, 8.317, 3.921], [1.96, 2.772, 3.921], [-1.96, 8.317, 3.921], [3.921, 4.158, 3.921], [0.0, 4.158, 3.921], [0.0, 9.703, 3.921], [-3.921, 4.158, 3.921], [-0.023, 5.567, 5.86], [-3.916, 5.549, 5.872], [3.928, 5.551, 5.89], [-0.004, -0.045, 5.944], [5.9, 6.91, 5.867], [1.941, 6.926, 5.888], [-5.884, 6.907, 5.842], [-1.966, 6.973, 5.939], [-3.963, 4.059, 7.75], [2.001, 2.82, 7.722], [0.008, 4.134, 7.769], [-1.945, 2.78, 7.794], [1.892, 8.296, 7.868], [3.958, 4.194, 7.881], [-0.017, 9.734, 8.014], [-1.976, 8.301, 7.998], [-5.796, 7.011, 9.632], [-4.057, 5.365, 9.698], [-0.035, 5.471, 9.733], [3.982, 5.692, 9.778], [1.896, 6.89, 9.796], [-2.086, 6.716, 9.851], [-1.901, 1.547, 9.814], [0.05, 0.144, 9.992], [2.502, 2.865, 11.817], [-4.302, 4.313, 11.899], [-0.818, 9.27, 11.938], [-0.015, 4.725, 12.007], [-1.866, 2.349, 12.118], [4.16, 5.274, 12.127], [1.718, 7.31, 12.161], [-2.558, 6.764, 12.252], [-7.189, 5.901, 12.373], [-2.172, 4.558, 13.198], [3.865, 7.64, 13.213], [1.492, 9.39, 13.26], [-0.401, 7.023, 13.331], [0.178, 2.54, 13.305], [-2.976, 8.762, 13.385], [1.993, 5.252, 13.352], [6.231, 5.848, 13.386], [-4.735, 6.264, 13.416], [2.56, 2.973, 15.146], [-0.894, 9.15, 15.178], [-4.378, 4.19, 15.237], [-0.078, 4.831, 15.223], [-7.025, 6.049, 15.242], [1.7, 7.306, 15.26], [-1.829, 2.374, 15.257], [4.259, 5.461, 15.261], [-2.643, 6.663, 15.263], [3.864, 7.61, 16.951], [-2.228, 4.52, 16.928], [-0.491, 6.99, 16.92], [6.482, 5.739, 16.899], [0.391, 2.676, 16.88], [2.114, 5.122, 16.882], [1.24, 9.45, 16.905], [-4.849, 6.376, 16.888], [-3.107, 8.834, 16.885], [1.678, 7.291, 18.614], [-4.42, 4.223, 18.607], [-2.672, 6.683, 18.608], [4.298, 5.436, 18.602], [-1.787, 2.361, 18.606], [-0.052, 4.828, 18.607], [-0.932, 9.138, 18.599], [-7.025, 6.063, 18.595], [2.56, 2.981, 18.585], [3.863, 7.602, 20.28], [-2.234, 4.526, 20.292], [-0.496, 6.989, 20.311], [6.484, 5.747, 20.272], [0.384, 2.669, 20.278], [2.118, 5.133, 20.285], [1.244, 9.454, 20.292], [-4.851, 6.374, 20.275], [-3.106, 8.829, 20.286], [1.683, 7.303, 21.974], [-4.423, 4.224, 21.962], [-2.681, 6.681, 21.985], [4.314, 5.444, 21.952], [-1.787, 2.358, 21.955], [-0.056, 4.823, 21.972], [-0.932, 9.149, 21.98], [-7.028, 6.061, 21.974], [2.551, 2.971, 21.961], [3.884, 7.593, 23.634], [-2.248, 4.502, 23.64], [-0.489, 6.99, 23.691], [6.483, 5.773, 23.694], [0.378, 2.639, 23.694], [2.146, 5.129, 23.622], [1.257, 9.479, 23.681], [-4.872, 6.386, 23.699], [-3.131, 8.846, 23.66]]}, "structure_relaxed_in_r2scan": {"lattice_angstrom": [[7.841, 5.545, 0.0], [-7.841, 5.545, 0.0], [2.049, -2.343, 40.76]], "species": ["In", "In", "In", "In", "In", "In", "In", "In", "In", "Rh", "Rh", "Rh", "Rh", "Rh", "Rh", "Rh", "Rh", "Rh", "Si", "Si", "Si", "Ge", "Si", "Ge", "Ge", "Ge", "In", "Rh", "Ge", "Ge", "Ge", "Si", "Si", "Si", "Si", "Ge", "Si", "Si", "Ge", "Ge", "Si", "Ge", "Ge", "Si", "Si", "Si", "Si", "Si", "Ge", "Ge", "Ge", "Ge", "Si", "Si", "Si", "Si", "Ge", "Ge", "Ge", "Ge", "Si", "Si", "Si", "Si", "Ge", "Ge", "Ge", "Ge", "Si", "Si", "Si", "Si", "Ge", "Ge", "Ge", "Ge", "Si", "Si", "Si", "Si", "Ge", "Ge", "Ge", "Ge", "Si", "Si", "Si", "Si", "Ge", "Ge", "Ge", "Ge", "Si", "Si", "Si", "Si", "Ge", "Ge", "Ge", "Ge", "Ge", "Si", "Ge", "Si", "Si", "Ge", "Ge", "Si", "Ge", "Si", "Si", "Si", "Ge", "Ge", "Ge", "Si", "In", "Ge", "Ge", "Ge", "Si", "Ge", "Si", "Si", "Si", "Rh", "Rh", "Rh", "Rh", "Rh", "Rh", "Rh", "Rh", "Rh", "In", "In", "In", "In", "In", "In", "In", "In", "In", "Rh", "Rh", "Rh", "Rh", "Rh", "Rh", "Rh", "Rh", "Rh", "In", "In", "In", "In", "In", "In", "In", "In", "In", "Rh", "Rh", "Rh", "Rh", "Rh", "Rh", "Rh", "Rh", "Rh", "In", "In", "In", "In", "In", "In", "In", "In", "In", "Rh", "Rh", "Rh", "Rh", "Rh", "Rh", "Rh", "Rh", "Rh"], "cartesian_positions_angstrom": [[-2.09, 7.12, -15.468], [4.841, 5.981, -15.456], [-6.438, 6.56, -15.406], [-0.252, 9.617, -15.431], [3.108, 3.506, -15.395], [0.459, 5.344, -15.365], [2.211, 7.792, -15.378], [-3.9, 4.684, -15.332], [-1.256, 2.869, -15.278], [-2.38, 9.27, -13.879], [-0.635, 0.6, -13.597], [-4.277, 6.915, -13.526], [0.958, 3.175, -13.441], [2.361, 5.759, -13.438], [-1.888, 5.198, -13.421], [4.074, 8.019, -13.354], [0.011, 7.582, -13.317], [-6.032, 4.466, -13.251], [4.798, 5.828, -12.718], [-2.184, 7.373, -12.348], [1.456, 1.148, -12.334], [3.12, 3.595, -12.35], [2.079, 7.813, -12.143], [0.239, 5.235, -12.187], [-3.869, 4.669, -12.06], [-0.339, 9.771, -12.008], [-1.403, 2.738, -11.96], [5.097, 4.112, -11.173], [-6.001, 6.696, -9.9], [-2.07, 7.014, -9.867], [2.06, 6.999, -9.843], [0.01, 5.727, -9.835], [-3.935, 5.488, -9.786], [-0.151, 10.877, -9.737], [4.017, 5.578, -9.708], [-1.886, 1.46, -9.668], [1.926, 2.746, -7.993], [-2.021, 8.292, -7.818], [0.026, 4.221, -7.914], [3.89, 4.162, -7.804], [1.996, 8.309, -7.839], [-3.902, 4.144, -7.813], [-0.028, 9.587, -7.771], [-1.911, 2.833, -7.755], [-3.941, 5.555, -5.877], [0.004, -0.01, -5.884], [0.02, 5.547, -5.897], [3.906, 5.542, -5.851], [1.968, 6.934, -5.877], [-1.969, 6.901, -5.873], [5.886, 6.918, -5.86], [-5.899, 6.958, -5.943], [-1.96, 8.317, -3.921], [1.96, 2.772, -3.921], [1.96, 8.317, -3.921], [-1.96, 2.772, -3.921], [-3.921, 4.158, -3.921], [0.0, 9.703, -3.921], [0.0, 4.158, -3.921], [3.921, 4.158, -3.921], [0.0, 0.0, -1.96], [3.921, 5.545, -1.96], [-3.921, 5.545, -1.96], [0.0, 5.545, -1.96], [-1.96, 6.931, -1.96], [-5.881, 6.931, -1.96], [1.96, 6.931, -1.96], [5.881, 6.931, -1.96], [1.96, 2.772, 0.0], [-1.96, 2.772, 0.0], [-1.96, 8.317, 0.0], [1.96, 8.317, 0.0], [0.0, 9.703, 0.0], [3.921, 4.158, 0.0], [-3.921, 4.158, 0.0], [0.0, 4.158, 0.0], [3.921, 5.545, 1.96], [0.0, 5.545, 1.96], [-7.841, 5.545, 1.96], [-3.921, 5.545, 1.96], [-5.881, 6.931, 1.96], [5.881, 6.931, 1.96], [-1.96, 6.931, 1.96], [1.96, 6.931, 1.96], [-1.96, 2.772, 3.921], [1.96, 8.317, 3.921], [1.96, 2.772, 3.921], [-1.96, 8.317, 3.921], [3.921, 4.158, 3.921], [0.0, 4.158, 3.921], [0.0, 9.703, 3.921], [-3.921, 4.158, 3.921], [-0.012, 5.561, 5.86], [-3.91, 5.555, 5.866], [3.932, 5.556, 5.884], [-0.005, -0.033, 5.932], [5.896, 6.912, 5.861], [1.942, 6.923, 5.882], [-5.882, 6.908, 5.841], [-1.955, 6.968, 5.933], [-3.954, 4.062, 7.734], [2.005, 2.825, 7.717], [0.011, 4.13, 7.768], [-1.941, 2.785, 7.778], [1.902, 8.309, 7.842], [3.961, 4.191, 7.865], [-0.004, 9.747, 8.003], [-1.972, 8.306, 7.976], [-5.794, 7.012, 9.625], [-4.052, 5.359, 9.686], [-0.034, 5.484, 9.714], [3.98, 5.693, 9.753], [1.903, 6.904, 9.774], [-2.084, 6.735, 9.845], [-1.892, 1.548, 9.796], [0.058, 0.139, 9.99], [2.477, 2.862, 11.827], [-4.296, 4.284, 11.886], [-0.834, 9.256, 11.921], [0.001, 4.724, 11.991], [-1.892, 2.38, 12.084], [4.168, 5.27, 12.105], [1.737, 7.311, 12.139], [-2.534, 6.806, 12.246], [-7.189, 5.89, 12.389], [-2.163, 4.579, 13.198], [3.876, 7.642, 13.223], [1.497, 9.366, 13.281], [-0.368, 7.003, 13.314], [0.135, 2.548, 13.285], [-3.067, 8.773, 13.42], [2.018, 5.228, 13.366], [6.211, 5.837, 13.376], [-4.703, 6.234, 13.387], [2.549, 2.958, 15.138], [-0.895, 9.154, 15.133], [-4.373, 4.19, 15.215], [-0.079, 4.825, 15.196], [-7.028, 6.054, 15.208], [1.697, 7.304, 15.246], [-1.83, 2.369, 15.235], [4.258, 5.461, 15.246], [-2.64, 6.664, 15.234], [3.862, 7.611, 16.933], [-2.229, 4.521, 16.902], [-0.498, 6.99, 16.897], [6.482, 5.735, 16.887], [0.395, 2.677, 16.868], [2.11, 5.12, 16.867], [1.24, 9.452, 16.884], [-4.854, 6.372, 16.873], [-3.104, 8.827, 16.875], [1.674, 7.292, 18.602], [-4.42, 4.224, 18.6], [-2.668, 6.677, 18.605], [4.297, 5.436, 18.587], [-1.786, 2.363, 18.593], [-0.059, 4.832, 18.597], [-0.928, 9.132, 18.59], [-7.025, 6.061, 18.588], [2.559, 2.976, 18.58], [3.865, 7.602, 20.274], [-2.233, 4.521, 20.302], [-0.494, 6.986, 20.333], [6.479, 5.746, 20.268], [0.38, 2.669, 20.278], [2.118, 5.135, 20.269], [1.245, 9.452, 20.293], [-4.85, 6.373, 20.288], [-3.105, 8.828, 20.284], [1.692, 7.296, 21.982], [-4.42, 4.222, 21.973], [-2.678, 6.678, 21.995], [4.308, 5.442, 21.962], [-1.787, 2.358, 21.971], [-0.051, 4.814, 21.987], [-0.932, 9.151, 21.987], [-7.028, 6.062, 21.984], [2.545, 2.975, 21.974], [3.886, 7.596, 23.644], [-2.252, 4.509, 23.671], [-0.481, 6.986, 23.698], [6.481, 5.774, 23.703], [0.379, 2.632, 23.718], [2.14, 5.126, 23.653], [1.26, 9.474, 23.691], [-4.863, 6.383, 23.715], [-3.128, 8.836, 23.669]]}}, {"contact_face": "(100)", "contact_strains_percent": [6.0, -0.1], "area_angstrom2": 65.2, "formula": "Ge39In24Rh33Si40", "electron_barrier_eV": 0.79, "hole_barrier_eV": 0.24, "interface_energy_J_per_m2": 0.06, "rough_electron_barriers_at_the_semiconductors_upper_and_lower_faces_from_the_field_in_its_middle_eV": [0.66, 0.93], "k_mesh": [4, 4, 1], "largest_force_eV_per_angstrom": 0.071, "relaxation_settled": true, "thickest_mixed_layer_angstrom": 1.2, "contact_atoms": 57, "contact_atoms_over_3.6_angstrom_from_the_semiconductors": 30, "structure_from_the_learned_potential": {"lattice_angstrom": [[3.921, 5.545, 0.0], [-7.841, 5.545, 0.0], [-1.602, -1.942, 39.707]], "species": ["Rh", "Rh", "Rh", "Rh", "Rh", "Rh", "In", "In", "In", "In", "In", "In", "Rh", "Rh", "Rh", "Rh", "Rh", "Rh", "Si", "Si", "Si", "Ge", "Ge", "Ge", "Rh", "Rh", "Ge", "Si", "Si", "Ge", "Si", "Ge", "Si", "Ge", "Ge", "Ge", "Si", "Si", "Si", "Si", "Si", "Ge", "Ge", "Ge", "Si", "Si", "Si", "Ge", "Ge", "Ge", "Si", "Si", "Si", "Ge", "Ge", "Ge", "Si", "Si", "Si", "Ge", "Ge", "Ge", "Si", "Si", "Si", "Ge", "Ge", "Ge", "Si", "Si", "Si", "Ge", "Ge", "Ge", "Si", "Si", "Si", "Ge", "Ge", "Ge", "Ge", "Ge", "Si", "Si", "Ge", "Si", "Si", "Si", "Ge", "Ge", "Ge", "Si", "Ge", "Si", "Ge", "Rh", "Ge", "Si", "Si", "Si", "Rh", "Rh", "Rh", "Rh", "Rh", "Rh", "In", "In", "In", "In", "In", "In", "Rh", "Rh", "Rh", "Rh", "Rh", "Rh", "In", "In", "In", "In", "In", "In", "Rh", "Rh", "Rh", "Rh", "Rh", "Rh", "In", "In", "In", "In", "In", "In"], "cartesian_positions_angstrom": [[0.207, 1.905, -16.852], [2.128, 4.639, -16.815], [-0.488, 6.526, -16.694], [-2.448, 3.789, -16.698], [-4.996, 5.548, -16.683], [-3.065, 8.322, -16.679], [1.907, 6.978, -15.34], [-3.462, 10.694, -15.301], [-5.445, 7.888, -15.26], [-0.094, 4.152, -15.24], [-0.796, 8.845, -14.986], [-2.758, 6.046, -14.987], [-0.132, 6.42, -13.674], [-3.407, 8.534, -13.605], [-5.364, 5.727, -13.507], [-2.111, 3.525, -13.462], [0.076, 1.739, -13.462], [2.115, 4.745, -13.372], [-3.572, 10.683, -12.442], [-1.754, 7.383, -12.434], [1.844, 7.006, -12.366], [-5.659, 8.025, -12.308], [-0.199, 4.462, -12.166], [-3.756, 4.559, -12.111], [-3.725, 6.865, -11.241], [-2.029, 9.352, -11.216], [2.052, 6.664, -9.969], [-7.501, 5.443, -9.925], [-0.029, 5.466, -9.892], [-1.8, 7.174, -9.81], [-4.639, 5.208, -9.818], [-5.926, 7.28, -9.818], [-1.962, 2.666, -8.016], [-3.841, 9.76, -7.829], [-0.065, 4.151, -7.882], [-3.914, 4.104, -7.822], [-1.957, 8.286, -7.719], [1.991, 2.918, -7.798], [-3.917, 5.527, -5.888], [-7.828, 5.585, -5.879], [-0.013, 5.524, -5.898], [-1.963, 6.886, -5.818], [-5.858, 6.963, -5.9], [1.946, 6.94, -5.934], [-1.96, 8.317, -3.921], [-5.881, 8.317, -3.921], [-1.96, 2.772, -3.921], [-3.921, 4.158, -3.921], [-3.921, 9.703, -3.921], [0.0, 4.158, -3.921], [-3.921, 5.545, -1.96], [0.0, 0.0, -1.96], [0.0, 5.545, -1.96], [-1.96, 6.931, -1.96], [-5.881, 6.931, -1.96], [1.96, 6.931, -1.96], [-1.96, 8.317, 0.0], [-5.881, 8.317, 0.0], [-1.96, 2.772, 0.0], [-3.921, 4.158, 0.0], [-3.921, 9.703, 0.0], [0.0, 4.158, 0.0], [-3.921, 5.545, 1.96], [-7.841, 5.545, 1.96], [0.0, 5.545, 1.96], [-1.96, 6.931, 1.96], [-5.881, 6.931, 1.96], [1.96, 6.931, 1.96], [-1.96, 8.317, 3.921], [1.96, 2.772, 3.921], [-1.96, 2.772, 3.921], [-3.921, 4.158, 3.921], [-3.921, 9.703, 3.921], [0.0, 4.158, 3.921], [-3.951, 5.535, 5.874], [-7.828, 5.554, 5.88], [0.008, 5.543, 5.904], [-1.977, 6.9, 5.868], [-5.881, 6.96, 5.896], [1.972, 6.939, 5.902], [-3.97, 4.079, 7.784], [-3.902, 9.742, 7.856], [-5.85, 8.358, 7.865], [-1.962, 2.801, 7.867], [0.011, 4.182, 7.899], [-2.01, 8.262, 7.835], [0.034, 0.17, 9.726], [-4.016, 5.377, 9.752], [-2.062, 6.769, 9.736], [-5.802, 7.05, 9.864], [-1.96, 1.483, 9.849], [0.044, 5.557, 9.9], [-3.138, 7.98, 11.634], [-4.093, 10.339, 11.835], [-3.968, 4.228, 11.919], [-5.497, 8.41, 11.926], [0.407, 4.422, 12.038], [-1.839, 2.013, 12.222], [-1.569, 6.353, 12.648], [-6.209, 6.374, 12.675], [-2.132, 9.672, 13.114], [-1.93, 4.227, 13.296], [-3.921, 6.323, 13.373], [2.214, 5.516, 13.428], [0.051, 7.686, 13.467], [0.127, 2.371, 13.512], [-5.058, 8.629, 14.898], [0.127, 4.989, 15.119], [-4.258, 4.215, 15.218], [-7.07, 5.866, 15.237], [-2.261, 7.024, 15.286], [-1.812, 2.183, 15.32], [-4.644, 6.488, 16.684], [2.424, 5.349, 16.682], [0.578, 2.704, 16.698], [-2.758, 9.222, 16.752], [-2.028, 4.586, 16.778], [-0.11, 7.353, 16.804], [-4.362, 4.131, 18.297], [-1.724, 2.238, 18.309], [-6.968, 5.963, 18.281], [-2.402, 6.884, 18.34], [0.219, 5.016, 18.296], [-5.012, 8.708, 18.268], [-0.113, 7.354, 19.87], [2.51, 5.478, 19.818], [-2.71, 9.186, 19.869], [-2.079, 4.57, 19.865], [0.547, 2.712, 19.832], [-4.673, 6.411, 19.863], [-4.352, 4.113, 21.448], [-1.765, 2.277, 21.389], [-6.94, 5.936, 21.384], [-2.397, 6.871, 21.467], [0.196, 5.041, 21.37], [-4.99, 8.705, 21.381]]}, "structure_relaxed_in_r2scan": {"lattice_angstrom": [[3.921, 5.545, 0.0], [-7.841, 5.545, 0.0], [-1.597, -1.95, 39.629]], "species": ["Rh", "Rh", "Rh", "Rh", "Rh", "Rh", "In", "In", "In", "In", "In", "In", "Rh", "Rh", "Rh", "Rh", "Rh", "Rh", "Si", "Si", "Si", "Ge", "Ge", "Ge", "Rh", "Rh", "Ge", "Si", "Si", "Ge", "Si", "Ge", "Si", "Ge", "Ge", "Ge", "Si", "Si", "Si", "Si", "Si", "Ge", "Ge", "Ge", "Si", "Si", "Si", "Ge", "Ge", "Ge", "Si", "Si", "Si", "Ge", "Ge", "Ge", "Si", "Si", "Si", "Ge", "Ge", "Ge", "Si", "Si", "Si", "Ge", "Ge", "Ge", "Si", "Si", "Si", "Ge", "Ge", "Ge", "Si", "Si", "Si", "Ge", "Ge", "Ge", "Ge", "Ge", "Si", "Si", "Ge", "Si", "Si", "Si", "Ge", "Ge", "Ge", "Si", "Ge", "Si", "Ge", "Rh", "Ge", "Si", "Si", "Si", "Rh", "Rh", "Rh", "Rh", "Rh", "Rh", "In", "In", "In", "In", "In", "In", "Rh", "Rh", "Rh", "Rh", "Rh", "Rh", "In", "In", "In", "In", "In", "In", "Rh", "Rh", "Rh", "Rh", "Rh", "Rh", "In", "In", "In", "In", "In", "In"], "cartesian_positions_angstrom": [[0.206, 1.909, -16.813], [2.132, 4.653, -16.777], [-0.48, 6.53, -16.697], [-2.45, 3.791, -16.67], [-5.021, 5.572, -16.697], [-3.079, 8.349, -16.695], [1.902, 6.975, -15.304], [-3.464, 10.701, -15.272], [-5.43, 7.901, -15.21], [-0.083, 4.164, -15.221], [-0.797, 8.86, -14.942], [-2.774, 6.056, -14.938], [-0.127, 6.41, -13.674], [-3.36, 8.568, -13.628], [-5.374, 5.72, -13.56], [-2.093, 3.532, -13.521], [0.08, 1.746, -13.446], [2.116, 4.743, -13.384], [-3.59, 10.683, -12.411], [-1.736, 7.384, -12.428], [1.827, 7.042, -12.348], [-5.652, 8.026, -12.269], [-0.215, 4.468, -12.156], [-3.745, 4.566, -12.155], [-3.726, 6.852, -11.265], [-2.007, 9.38, -11.23], [2.017, 6.664, -9.957], [-7.568, 5.461, -9.901], [-0.061, 5.462, -9.873], [-1.799, 7.201, -9.821], [-4.553, 5.186, -9.818], [-5.941, 7.218, -9.802], [-1.963, 2.653, -7.994], [-3.853, 9.761, -7.83], [-0.067, 4.134, -7.875], [-3.903, 4.097, -7.803], [-1.966, 8.295, -7.714], [1.987, 2.9, -7.802], [-3.918, 5.528, -5.874], [-7.831, 5.579, -5.874], [-0.016, 5.516, -5.897], [-1.963, 6.886, -5.819], [-5.862, 6.958, -5.897], [1.943, 6.929, -5.928], [-1.96, 8.317, -3.921], [-5.881, 8.317, -3.921], [-1.96, 2.772, -3.921], [-3.921, 4.158, -3.921], [-3.921, 9.703, -3.921], [0.0, 4.158, -3.921], [-3.921, 5.545, -1.96], [0.0, 0.0, -1.96], [0.0, 5.545, -1.96], [-1.96, 6.931, -1.96], [-5.881, 6.931, -1.96], [1.96, 6.931, -1.96], [-1.96, 8.317, 0.0], [-5.881, 8.317, 0.0], [-1.96, 2.772, 0.0], [-3.921, 4.158, 0.0], [-3.921, 9.703, 0.0], [0.0, 4.158, 0.0], [-3.921, 5.545, 1.96], [-7.841, 5.545, 1.96], [0.0, 5.545, 1.96], [-1.96, 6.931, 1.96], [-5.881, 6.931, 1.96], [1.96, 6.931, 1.96], [-1.96, 8.317, 3.921], [1.96, 2.772, 3.921], [-1.96, 2.772, 3.921], [-3.921, 4.158, 3.921], [-3.921, 9.703, 3.921], [0.0, 4.158, 3.921], [-3.95, 5.536, 5.868], [-7.828, 5.55, 5.886], [0.005, 5.54, 5.902], [-1.978, 6.9, 5.87], [-5.881, 6.957, 5.894], [1.971, 6.934, 5.897], [-3.963, 4.083, 7.771], [-3.904, 9.744, 7.87], [-5.848, 8.356, 7.861], [-1.961, 2.802, 7.845], [0.011, 4.176, 7.891], [-2.006, 8.272, 7.826], [0.015, 0.17, 9.754], [-4.003, 5.39, 9.727], [-2.054, 6.779, 9.735], [-5.809, 7.04, 9.861], [-1.982, 1.486, 9.834], [0.036, 5.54, 9.892], [-3.114, 8.004, 11.665], [-4.082, 10.386, 11.915], [-3.933, 4.246, 11.898], [-5.479, 8.442, 11.928], [0.395, 4.409, 12.039], [-1.894, 2.027, 12.201], [-1.563, 6.332, 12.666], [-6.159, 6.384, 12.646], [-2.065, 9.682, 13.111], [-1.949, 4.224, 13.348], [-3.918, 6.293, 13.426], [2.156, 5.533, 13.445], [0.014, 7.698, 13.484], [0.095, 2.302, 13.428], [-5.056, 8.636, 14.876], [0.121, 4.973, 15.106], [-4.262, 4.21, 15.23], [-7.068, 5.857, 15.185], [-2.253, 7.059, 15.279], [-1.79, 2.162, 15.279], [-4.641, 6.491, 16.677], [2.441, 5.365, 16.682], [0.584, 2.705, 16.69], [-2.758, 9.237, 16.756], [-2.025, 4.553, 16.737], [-0.08, 7.371, 16.781], [-4.363, 4.137, 18.268], [-1.71, 2.238, 18.278], [-6.962, 5.971, 18.25], [-2.395, 6.878, 18.296], [0.22, 5.02, 18.261], [-5.01, 8.706, 18.243], [-0.11, 7.356, 19.831], [2.511, 5.48, 19.783], [-2.713, 9.183, 19.831], [-2.08, 4.567, 19.828], [0.551, 2.723, 19.808], [-4.664, 6.411, 19.837], [-4.353, 4.111, 21.421], [-1.764, 2.272, 21.352], [-6.94, 5.938, 21.347], [-2.386, 6.877, 21.433], [0.198, 5.05, 21.338], [-4.987, 8.71, 21.343]]}}, {"contact_face": "(110)", "contact_strains_percent": [-0.1, -0.1], "area_angstrom2": 43.5, "formula": "Ge25In17Rh21Si26", "electron_barrier_eV": 0.71, "hole_barrier_eV": 0.33, "interface_energy_J_per_m2": 0.34, "k_mesh": [6, 4, 1], "largest_force_eV_per_angstrom": 0.09, "relaxation_settled": true, "thickest_mixed_layer_angstrom": 2.2, "contact_atoms": 38, "contact_atoms_over_3.6_angstrom_from_the_semiconductors": 20, "structure_from_the_learned_potential": {"lattice_angstrom": [[0.0, 5.545, 0.0], [-7.841, 0.0, 0.0], [-0.108, -0.107, 38.888]], "species": ["In", "In", "In", "Rh", "Rh", "Rh", "Si", "Rh", "In", "Rh", "In", "Rh", "Si", "Rh", "Ge", "Ge", "Si", "Ge", "Ge", "Si", "Si", "Ge", "Ge", "Si", "Si", "Si", "Ge", "Ge", "Si", "Si", "Ge", "Ge", "Si", "Si", "Ge", "Ge", "Si", "Si", "Ge", "Ge", "Si", "Si", "Ge", "Ge", "Si", "Si", "Ge", "Ge", "Si", "Si", "Ge", "Ge", "Ge", "Si", "Si", "Ge", "Ge", "Si", "Si", "Ge", "Rh", "Rh", "Si", "Si", "Ge", "Rh", "In", "Rh", "Rh", "In", "In", "Rh", "Rh", "Rh", "In", "In", "In", "In", "In", "In", "Rh", "Rh", "Rh", "In", "In", "In", "Rh", "Rh", "Rh"], "cartesian_positions_angstrom": [[-0.826, 0.88, -15.962], [-3.487, 4.657, -15.929], [-5.992, 2.798, -15.917], [-6.059, 5.588, -15.933], [-0.851, 3.658, -15.859], [-3.296, 1.915, -15.531], [-1.938, 2.876, -13.892], [-7.391, 1.893, -13.681], [-7.293, 4.7, -13.65], [-2.208, 5.291, -13.578], [-4.726, 0.87, -13.479], [-4.768, 3.608, -13.382], [-1.044, 1.057, -12.073], [-0.996, 3.414, -11.698], [-6.291, 2.789, -11.641], [-3.313, 4.27, -11.609], [-0.127, 5.262, -10.047], [-5.977, 1.205, -9.809], [-1.852, 1.528, -9.77], [-3.839, 0.124, -9.766], [-5.9, 2.721, -7.905], [-3.924, 4.161, -7.874], [-7.821, 4.176, -7.865], [-1.927, 2.82, -7.782], [-3.937, -0.017, -5.89], [0.018, 0.006, -5.896], [-5.873, 1.404, -5.887], [-1.963, 1.365, -5.874], [-1.96, 2.772, -3.921], [-5.881, 2.772, -3.921], [-3.921, 4.158, -3.921], [0.0, 4.158, -3.921], [0.0, 0.0, -1.96], [-3.921, 0.0, -1.96], [-1.96, 1.386, -1.96], [-5.881, 1.386, -1.96], [-5.881, 2.772, 0.0], [-1.96, 2.772, 0.0], [0.0, 4.158, 0.0], [-3.921, 4.158, 0.0], [-3.921, 0.0, 1.96], [0.0, 0.0, 1.96], [-5.881, 1.386, 1.96], [-1.96, 1.386, 1.96], [-1.96, 2.772, 3.921], [-5.881, 2.772, 3.921], [-3.921, 4.158, 3.921], [0.0, 4.158, 3.921], [-0.019, -0.033, 5.912], [-3.911, 0.025, 5.871], [-1.942, 1.401, 5.896], [-5.908, 1.362, 5.865], [-3.915, 4.126, 7.768], [-5.884, 2.797, 7.777], [-1.96, 2.751, 7.899], [0.004, 4.207, 7.944], [-5.763, 1.583, 9.817], [-4.223, 5.132, 9.905], [-7.763, 0.13, 9.917], [-1.933, 1.44, 9.908], [-2.628, 5.256, 11.6], [-4.965, 3.438, 11.58], [-2.393, 2.915, 11.753], [-7.2, 4.341, 11.78], [-4.796, 0.882, 12.09], [-0.88, 3.639, 13.425], [-0.88, 0.847, 13.711], [-6.233, 5.325, 13.691], [-3.328, 1.889, 13.714], [-6.172, 2.595, 13.945], [-3.551, 4.565, 14.019], [-7.468, 1.732, 16.158], [-2.218, 5.505, 16.19], [-4.858, 3.601, 16.192], [-7.485, 4.523, 16.105], [-2.205, 2.708, 16.136], [-4.844, 0.839, 16.164], [-3.543, 4.545, 18.428], [-0.929, 0.851, 18.439], [-6.168, 2.687, 18.424], [-3.551, 1.779, 18.454], [-0.929, 3.619, 18.416], [-6.165, 5.46, 18.425], [-2.257, 2.674, 20.74], [-7.464, 4.532, 20.691], [-4.841, 0.866, 20.72], [-2.24, 5.444, 20.679], [-7.461, 1.777, 20.687], [-4.856, 3.634, 20.688]]}, "structure_relaxed_in_r2scan": {"lattice_angstrom": [[0.0, 5.545, 0.0], [-7.841, 0.0, 0.0], [0.009, -0.323, 38.92]], "species": ["In", "In", "In", "Rh", "Rh", "Rh", "Si", "Rh", "In", "Rh", "In", "Rh", "Si", "Rh", "Ge", "Ge", "Si", "Ge", "Ge", "Si", "Si", "Ge", "Ge", "Si", "Si", "Si", "Ge", "Ge", "Si", "Si", "Ge", "Ge", "Si", "Si", "Ge", "Ge", "Si", "Si", "Ge", "Ge", "Si", "Si", "Ge", "Ge", "Si", "Si", "Ge", "Ge", "Si", "Si", "Ge", "Ge", "Ge", "Si", "Si", "Ge", "Ge", "Si", "Si", "Ge", "Rh", "Rh", "Si", "Si", "Ge", "Rh", "In", "Rh", "Rh", "In", "In", "Rh", "Rh", "Rh", "In", "In", "In", "In", "In", "In", "Rh", "Rh", "Rh", "In", "In", "In", "Rh", "Rh", "Rh"], "cartesian_positions_angstrom": [[-0.866, 0.966, -15.947], [-3.545, 4.723, -15.94], [-5.991, 2.915, -15.93], [-6.133, 5.708, -15.976], [-0.834, 3.744, -15.904], [-3.294, 1.96, -15.464], [-1.852, 2.884, -13.938], [-7.339, 1.992, -13.698], [-7.328, 4.79, -13.651], [-2.311, 5.183, -13.587], [-4.746, 0.886, -13.496], [-4.858, 3.627, -13.388], [-1.152, 1.1, -12.241], [-0.986, 3.399, -11.694], [-6.3, 2.828, -11.602], [-3.382, 4.232, -11.596], [-0.116, 5.189, -10.026], [-5.999, 1.176, -9.796], [-1.82, 1.508, -9.827], [-3.822, 0.123, -9.753], [-5.89, 2.701, -7.888], [-3.909, 4.14, -7.876], [-7.81, 4.166, -7.834], [-1.902, 2.793, -7.802], [-3.922, -0.032, -5.891], [0.028, 0.009, -5.881], [-5.858, 1.393, -5.878], [-1.959, 1.359, -5.881], [-1.96, 2.772, -3.921], [-5.881, 2.772, -3.921], [-3.921, 4.158, -3.921], [0.0, 4.158, -3.921], [0.0, 0.0, -1.96], [-3.921, 0.0, -1.96], [-1.96, 1.386, -1.96], [-5.881, 1.386, -1.96], [-5.881, 2.772, 0.0], [-1.96, 2.772, 0.0], [0.0, 4.158, 0.0], [-3.921, 4.158, 0.0], [-3.921, 0.0, 1.96], [0.0, 0.0, 1.96], [-5.881, 1.386, 1.96], [-1.96, 1.386, 1.96], [-1.96, 2.772, 3.921], [-5.881, 2.772, 3.921], [-3.921, 4.158, 3.921], [0.0, 4.158, 3.921], [-0.011, -0.025, 5.899], [-3.905, 0.033, 5.867], [-1.936, 1.402, 5.888], [-5.905, 1.37, 5.87], [-3.901, 4.132, 7.765], [-5.876, 2.82, 7.771], [-1.946, 2.748, 7.883], [0.003, 4.219, 7.934], [-5.738, 1.581, 9.793], [-4.133, 5.206, 9.874], [-7.737, 0.152, 9.891], [-1.961, 1.413, 9.888], [-2.633, 5.24, 11.668], [-4.966, 3.38, 11.595], [-2.39, 2.881, 11.747], [-7.201, 4.33, 11.758], [-4.804, 0.856, 12.087], [-0.877, 3.621, 13.414], [-0.885, 0.836, 13.673], [-6.215, 5.308, 13.707], [-3.366, 1.867, 13.76], [-6.192, 2.585, 13.909], [-3.543, 4.546, 14.026], [-7.48, 1.752, 16.149], [-2.257, 5.53, 16.217], [-4.874, 3.623, 16.201], [-7.519, 4.533, 16.088], [-2.219, 2.718, 16.136], [-4.865, 0.858, 16.139], [-3.554, 4.563, 18.445], [-0.945, 0.862, 18.449], [-6.194, 2.709, 18.424], [-3.585, 1.797, 18.464], [-0.961, 3.627, 18.414], [-6.183, 5.495, 18.401], [-2.265, 2.645, 20.768], [-7.453, 4.515, 20.678], [-4.833, 0.849, 20.737], [-2.229, 5.433, 20.724], [-7.47, 1.762, 20.707], [-4.866, 3.643, 20.674]]}}, {"contact_face": "(111)", "contact_strains_percent": [-0.1, -2.1], "area_angstrom2": 87.0, "formula": "Ge53In31Rh37Si52", "electron_barrier_eV": 0.82, "hole_barrier_eV": 0.22, "interface_energy_J_per_m2": 0.38, "rough_electron_barriers_at_the_semiconductors_upper_and_lower_faces_from_the_field_in_its_middle_eV": [0.93, 0.7], "k_mesh": [4, 2, 1], "largest_force_eV_per_angstrom": 0.09, "relaxation_settled": true, "thickest_mixed_layer_angstrom": 2.8, "contact_atoms": 68, "contact_atoms_over_3.6_angstrom_from_the_semiconductors": 36, "structure_from_the_learned_potential": {"lattice_angstrom": [[-7.841, 0.0, 0.0], [-3.921, -11.089, 0.0], [1.478, 2.52, 38.317]], "species": ["In", "In", "In", "In", "In", "Rh", "Rh", "Rh", "Rh", "In", "In", "In", "In", "In", "Rh", "Rh", "Rh", "Si", "Si", "Si", "Si", "Rh", "Rh", "Ge", "Rh", "Rh", "Ge", "Ge", "Ge", "Ge", "Si", "Ge", "Ge", "Ge", "Si", "Si", "Si", "Ge", "Si", "Ge", "Ge", "Si", "Si", "Ge", "Si", "Ge", "Si", "Si", "Si", "Si", "Ge", "Ge", "Ge", "Ge", "Si", "Si", "Si", "Si", "Ge", "Ge", "Ge", "Ge", "Si", "Si", "Si", "Si", "Ge", "Ge", "Ge", "Ge", "Si", "Si", "Si", "Si", "Ge", "Ge", "Ge", "Ge", "Si", "Si", "Si", "Si", "Ge", "Ge", "Ge", "Ge", "Si", "Si", "Si", "Si", "Ge", "Ge", "Ge", "Ge", "Si", "Si", "Si", "Si", "Ge", "Ge", "Ge", "Ge", "Ge", "Si", "Si", "Ge", "Si", "Ge", "Ge", "Si", "Ge", "Ge", "Si", "Ge", "Si", "Si", "Si", "Rh", "Ge", "Ge", "Si", "In", "Rh", "Rh", "Rh", "Rh", "Ge", "Si", "Si", "Ge", "Si", "Ge", "Rh", "In", "In", "In", "In", "In", "Rh", "Rh", "Rh", "Rh", "Rh", "In", "In", "In", "In", "In", "Rh", "Rh", "Rh", "Rh", "Rh", "In", "In", "In", "In", "In", "Rh", "Rh", "Rh", "Rh", "Rh", "In", "In", "In", "In", "In", "Rh", "Rh", "Rh", "Rh", "Rh"], "cartesian_positions_angstrom": [[-7.327, -0.428, -16.542], [-3.336, -7.105, -16.478], [-7.347, -9.244, -16.453], [-3.342, -2.648, -16.449], [-7.272, -4.882, -16.453], [-4.78, -9.268, -15.614], [-4.768, -0.276, -15.565], [-4.655, -4.877, -15.514], [-8.575, -2.704, -15.453], [-5.77, -2.467, -14.629], [-6.316, -7.126, -14.603], [-1.94, -5.024, -14.518], [-9.861, -9.215, -14.467], [-2.467, -0.616, -14.32], [-7.728, -0.346, -13.907], [-3.752, -7.199, -13.775], [-7.055, -4.633, -13.585], [-4.726, -9.414, -13.3], [-4.672, -4.981, -13.207], [-8.318, -2.59, -13.092], [-7.98, -9.887, -12.272], [-4.367, -1.105, -12.246], [-6.263, -8.333, -12.003], [-7.941, -6.289, -11.989], [-9.48, -8.143, -11.935], [-2.759, -5.371, -11.946], [-2.582, -2.817, -11.896], [-6.861, -0.827, -11.753], [-5.925, -3.148, -11.735], [-3.939, -7.542, -11.318], [-3.985, -0.175, -10.05], [-5.948, -9.756, -9.979], [-9.679, -9.534, -9.853], [-1.942, -4.1, -9.786], [-11.666, -10.935, -9.776], [-3.886, -5.576, -9.742], [-7.839, -5.508, -9.727], [-5.857, -4.252, -9.598], [-5.887, -8.382, -7.938], [-3.944, -1.356, -7.919], [-7.835, -1.339, -7.877], [-9.764, -8.315, -7.815], [-1.982, -2.715, -7.849], [-7.821, -6.952, -7.826], [-5.884, -2.739, -7.79], [-3.909, -6.992, -7.815], [-7.829, -5.542, -5.883], [-3.919, -5.554, -5.888], [-3.917, -0.006, -5.913], [-0.009, 0.004, -5.882], [-9.796, -9.716, -5.875], [-5.886, -9.693, -5.908], [-5.872, -4.155, -5.859], [-1.955, -4.149, -5.9], [-5.881, -2.772, -3.921], [-1.96, -2.772, -3.921], [-5.881, -8.317, -3.921], [-9.802, -8.317, -3.921], [-7.841, -6.931, -3.921], [-3.921, -6.931, -3.921], [-3.921, -1.386, -3.921], [-7.841, -1.386, -3.921], [-3.921, 0.0, -1.96], [0.0, 0.0, -1.96], [-3.921, -5.545, -1.96], [-7.841, -5.545, -1.96], [-5.881, -4.158, -1.96], [-1.96, -4.158, -1.96], [-5.881, -9.703, -1.96], [-9.802, -9.703, -1.96], [-5.881, -8.317, 0.0], [-9.802, -8.317, 0.0], [-1.96, -2.772, 0.0], [-5.881, -2.772, 0.0], [-3.921, -1.386, 0.0], [-7.841, -1.386, 0.0], [-3.921, -6.931, 0.0], [-7.841, -6.931, 0.0], [-3.921, -5.545, 1.96], [-7.841, -5.545, 1.96], [0.0, 0.0, 1.96], [-3.921, 0.0, 1.96], [-5.881, -9.703, 1.96], [-9.802, -9.703, 1.96], [-1.96, -4.158, 1.96], [-5.881, -4.158, 1.96], [-1.96, -2.772, 3.921], [-5.881, -2.772, 3.921], [-9.802, -8.317, 3.921], [-5.881, -8.317, 3.921], [-3.921, -6.931, 3.921], [-7.841, -6.931, 3.921], [-7.841, -1.386, 3.921], [-3.921, -1.386, 3.921], [0.012, -0.035, 5.933], [-3.938, 0.073, 5.79], [-7.817, -5.575, 5.93], [-3.955, -5.579, 5.939], [-1.97, -4.211, 5.895], [-5.896, -4.154, 5.918], [-9.811, -9.666, 5.855], [-5.854, -9.708, 5.864], [-4.052, -1.395, 7.599], [-9.698, -8.266, 7.802], [-2.085, -2.71, 7.761], [-7.863, -1.481, 7.886], [-5.829, -8.389, 7.87], [-3.878, -6.988, 7.927], [-7.717, -6.866, 7.99], [-5.887, -2.912, 7.998], [-9.675, -9.867, 9.514], [-5.873, -10.044, 9.628], [-3.932, -0.336, 9.723], [-2.993, -3.448, 9.86], [-7.634, -0.206, 9.983], [-7.203, -5.4, 9.966], [-4.132, -5.867, 10.072], [-5.442, -3.902, 10.063], [-9.153, -4.644, 11.199], [-6.585, -2.096, 11.247], [-10.567, -8.804, 11.426], [-7.088, -8.596, 11.46], [-4.083, -1.9, 11.507], [-5.841, -6.125, 11.824], [-2.899, -6.49, 11.978], [-4.658, -10.086, 11.952], [-1.859, -1.143, 11.994], [-4.401, -4.39, 12.681], [-8.287, -2.895, 12.794], [-8.265, -6.536, 12.87], [-4.677, -7.933, 12.834], [-4.768, -0.107, 12.933], [-9.203, -8.808, 13.312], [-7.267, -0.194, 14.169], [-3.167, -2.304, 14.273], [-6.844, -4.644, 14.307], [-6.88, -9.108, 14.509], [-2.973, -6.613, 14.577], [-4.323, -8.93, 14.972], [-8.374, -2.451, 15.12], [-4.378, -4.456, 15.238], [-4.51, -0.106, 15.324], [-8.243, -6.792, 15.368], [-5.793, -2.331, 16.166], [-5.671, -6.798, 16.227], [-9.678, -8.992, 16.225], [-1.817, -0.157, 16.203], [-1.78, -4.539, 16.246], [-7.034, -4.577, 17.143], [-3.145, -2.334, 17.151], [-7.089, -0.134, 17.111], [-7.065, -9.003, 17.245], [-3.133, -6.781, 17.238], [-8.374, -2.347, 18.097], [-4.478, -0.14, 18.108], [-4.465, -9.016, 18.084], [-8.361, -6.779, 18.135], [-4.459, -4.546, 18.093], [-5.767, -6.786, 19.047], [-1.839, -4.556, 19.056], [-5.789, -2.352, 19.044], [-1.856, -0.118, 19.029], [-9.722, -9.019, 19.028], [-7.096, -4.553, 19.995], [-3.16, -2.352, 19.947], [-7.111, -0.132, 19.973], [-7.097, -9.002, 19.994], [-3.185, -6.788, 19.955], [-4.52, -8.991, 20.978], [-8.417, -6.772, 20.894], [-4.508, -4.564, 20.894], [-8.408, -2.337, 20.972], [-4.47, -0.15, 20.867]]}, "structure_relaxed_in_r2scan": {"lattice_angstrom": [[-7.841, 0.0, 0.0], [-3.921, -11.089, 0.0], [1.459, 2.492, 38.293]], "species": ["In", "In", "In", "In", "In", "Rh", "Rh", "Rh", "Rh", "In", "In", "In", "In", "In", "Rh", "Rh", "Rh", "Si", "Si", "Si", "Si", "Rh", "Rh", "Ge", "Rh", "Rh", "Ge", "Ge", "Ge", "Ge", "Si", "Ge", "Ge", "Ge", "Si", "Si", "Si", "Ge", "Si", "Ge", "Ge", "Si", "Si", "Ge", "Si", "Ge", "Si", "Si", "Si", "Si", "Ge", "Ge", "Ge", "Ge", "Si", "Si", "Si", "Si", "Ge", "Ge", "Ge", "Ge", "Si", "Si", "Si", "Si", "Ge", "Ge", "Ge", "Ge", "Si", "Si", "Si", "Si", "Ge", "Ge", "Ge", "Ge", "Si", "Si", "Si", "Si", "Ge", "Ge", "Ge", "Ge", "Si", "Si", "Si", "Si", "Ge", "Ge", "Ge", "Ge", "Si", "Si", "Si", "Si", "Ge", "Ge", "Ge", "Ge", "Ge", "Si", "Si", "Ge", "Si", "Ge", "Ge", "Si", "Ge", "Ge", "Si", "Ge", "Si", "Si", "Si", "Rh", "Ge", "Ge", "Si", "In", "Rh", "Rh", "Rh", "Rh", "Ge", "Si", "Si", "Ge", "Si", "Ge", "Rh", "In", "In", "In", "In", "In", "Rh", "Rh", "Rh", "Rh", "Rh", "In", "In", "In", "In", "In", "Rh", "Rh", "Rh", "Rh", "Rh", "In", "In", "In", "In", "In", "Rh", "Rh", "Rh", "Rh", "Rh", "In", "In", "In", "In", "In", "Rh", "Rh", "Rh", "Rh", "Rh"], "cartesian_positions_angstrom": [[-7.335, -0.39, -16.531], [-3.3, -7.056, -16.447], [-7.343, -9.224, -16.441], [-3.334, -2.626, -16.418], [-7.302, -4.86, -16.432], [-4.775, -9.209, -15.621], [-4.763, -0.255, -15.631], [-4.683, -4.851, -15.545], [-8.575, -2.65, -15.466], [-5.751, -2.413, -14.596], [-6.31, -7.095, -14.592], [-1.954, -4.939, -14.488], [-9.855, -9.241, -14.424], [-2.511, -0.608, -14.26], [-7.766, -0.301, -13.929], [-3.769, -7.172, -13.776], [-7.02, -4.603, -13.643], [-4.763, -9.381, -13.297], [-4.647, -4.962, -13.218], [-8.274, -2.555, -13.041], [-7.957, -9.895, -12.182], [-4.377, -1.112, -12.207], [-6.248, -8.312, -11.944], [-7.942, -6.265, -12.084], [-9.418, -8.144, -11.912], [-2.756, -5.347, -11.931], [-2.546, -2.783, -11.9], [-6.853, -0.811, -11.771], [-5.914, -3.154, -11.768], [-3.883, -7.576, -11.305], [-3.988, -0.18, -9.999], [-5.925, -9.78, -9.951], [-9.678, -9.543, -9.819], [-1.971, -4.139, -9.788], [-11.643, -10.952, -9.769], [-3.927, -5.622, -9.748], [-7.86, -5.549, -9.748], [-5.874, -4.275, -9.628], [-5.881, -8.392, -7.917], [-3.958, -1.376, -7.9], [-7.836, -1.363, -7.89], [-9.767, -8.305, -7.79], [-1.994, -2.726, -7.846], [-7.813, -6.958, -7.82], [-5.896, -2.768, -7.797], [-3.918, -6.996, -7.799], [-7.826, -5.54, -5.883], [-3.924, -5.549, -5.88], [-3.92, -0.01, -5.902], [-0.012, -0.01, -5.889], [-9.801, -9.724, -5.871], [-5.888, -9.706, -5.9], [-5.876, -4.159, -5.858], [-1.956, -4.16, -5.902], [-5.881, -2.772, -3.921], [-1.96, -2.772, -3.921], [-5.881, -8.317, -3.921], [-9.802, -8.317, -3.921], [-7.841, -6.931, -3.921], [-3.921, -6.931, -3.921], [-3.921, -1.386, -3.921], [-7.841, -1.386, -3.921], [-3.921, 0.0, -1.96], [0.0, 0.0, -1.96], [-3.921, -5.545, -1.96], [-7.841, -5.545, -1.96], [-5.881, -4.158, -1.96], [-1.96, -4.158, -1.96], [-5.881, -9.703, -1.96], [-9.802, -9.703, -1.96], [-5.881, -8.317, 0.0], [-9.802, -8.317, 0.0], [-1.96, -2.772, 0.0], [-5.881, -2.772, 0.0], [-3.921, -1.386, 0.0], [-7.841, -1.386, 0.0], [-3.921, -6.931, 0.0], [-7.841, -6.931, 0.0], [-3.921, -5.545, 1.96], [-7.841, -5.545, 1.96], [0.0, 0.0, 1.96], [-3.921, 0.0, 1.96], [-5.881, -9.703, 1.96], [-9.802, -9.703, 1.96], [-1.96, -4.158, 1.96], [-5.881, -4.158, 1.96], [-1.96, -2.772, 3.921], [-5.881, -2.772, 3.921], [-9.802, -8.317, 3.921], [-5.881, -8.317, 3.921], [-3.921, -6.931, 3.921], [-7.841, -6.931, 3.921], [-7.841, -1.386, 3.921], [-3.921, -1.386, 3.921], [0.011, -0.02, 5.92], [-3.939, 0.075, 5.796], [-7.818, -5.566, 5.92], [-3.954, -5.57, 5.93], [-1.973, -4.206, 5.892], [-5.899, -4.148, 5.915], [-9.809, -9.663, 5.848], [-5.86, -9.705, 5.87], [-4.069, -1.393, 7.611], [-9.692, -8.254, 7.782], [-2.093, -2.702, 7.759], [-7.87, -1.478, 7.862], [-5.826, -8.372, 7.871], [-3.878, -6.983, 7.925], [-7.718, -6.851, 7.992], [-5.899, -2.915, 7.988], [-9.664, -9.842, 9.503], [-5.84, -10.046, 9.632], [-3.913, -0.323, 9.741], [-2.982, -3.481, 9.862], [-7.596, -0.206, 9.941], [-7.205, -5.391, 9.957], [-4.126, -5.834, 10.048], [-5.46, -3.887, 10.064], [-9.136, -4.646, 11.208], [-6.564, -2.071, 11.242], [-10.525, -8.749, 11.409], [-7.059, -8.568, 11.433], [-4.055, -1.901, 11.52], [-5.818, -6.104, 11.847], [-2.891, -6.428, 11.997], [-4.611, -10.1, 11.961], [-1.836, -1.153, 12.024], [-4.384, -4.346, 12.66], [-8.248, -2.896, 12.794], [-8.269, -6.561, 12.837], [-4.641, -7.93, 12.783], [-4.747, -0.1, 12.901], [-9.226, -8.857, 13.352], [-7.243, -0.227, 14.174], [-3.179, -2.314, 14.278], [-6.826, -4.667, 14.271], [-6.868, -9.102, 14.494], [-2.97, -6.618, 14.573], [-4.291, -8.946, 14.912], [-8.364, -2.451, 15.158], [-4.364, -4.477, 15.288], [-4.498, -0.098, 15.345], [-8.233, -6.813, 15.377], [-5.785, -2.34, 16.155], [-5.668, -6.815, 16.212], [-9.686, -9.0, 16.228], [-1.818, -0.158, 16.186], [-1.774, -4.547, 16.237], [-7.042, -4.586, 17.122], [-3.147, -2.339, 17.156], [-7.104, -0.145, 17.112], [-7.08, -9.014, 17.242], [-3.147, -6.787, 17.224], [-8.382, -2.357, 18.085], [-4.492, -0.146, 18.109], [-4.487, -9.021, 18.071], [-8.375, -6.786, 18.125], [-4.469, -4.548, 18.098], [-5.787, -6.783, 19.033], [-1.844, -4.565, 19.058], [-5.804, -2.358, 19.039], [-1.872, -0.125, 19.028], [-9.759, -9.028, 19.017], [-7.107, -4.557, 20.002], [-3.179, -2.353, 19.942], [-7.127, -0.134, 19.969], [-7.118, -9.001, 19.971], [-3.21, -6.779, 19.942], [-4.528, -8.995, 20.947], [-8.455, -6.762, 20.873], [-4.519, -4.558, 20.894], [-8.426, -2.324, 20.932], [-4.497, -0.146, 20.875]]}}], "notes_on_the_results": {"notes": ["at hole barriers under 0.13 eV the Fermi level is inside r²SCAN's own valence band, whose holes may hold the barrier up", "in 3 of its 4 cells the two crystals have mixed, so the interface isn't abrupt: the barrier there is that of the mixed layer found, and not of the contact's own crystal and face, and the interface energy includes the heat of that reaction, as far as this thin cell and short search let it go", "the search could add or remove atoms at the chemical potentials given, as if from a reservoir, and the interface energy includes what that gained; had the two crystals been their only source, with pure elements left over, the same cells would give 0.60 J/m², or less if those elements reacted in turn"]}, "run_times": ["structure search with the learned potential PET-MAD, 4 runs (89 to 188 atoms): 516 to 982 s each on 16 vCPUs (AMD EPYC, Intel Xeon).", "r²SCAN relaxation in our DFT code, 4 runs (89 to 188 atoms): 97 to 312 s each on 16 vCPUs (AMD EPYC, Intel Xeon).", "r²SCAN single point in our DFT code (188 atoms): 1,153 s on 60 vCPUs (Intel Xeon).", "r²SCAN single point in our DFT code, 3 runs (89 to 173 atoms): 146 to 218 s each on 16 vCPUs (AMD EPYC)."]}